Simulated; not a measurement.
{"formula": "TlHgBr3", "space_group": "P2_1/m", "property": "band gap", "method": {"name": "HSE06, without phonons or spin–orbit coupling, but for the values that name the coupling", "program": "dft", "known_error": "In our tests on 150 semiconductors to which it gave 1 to 4 eV, HSE06 missed the measured gap by 0.3 eV on average, and was up to about 1 eV too narrow in ionic ones."}, "notes": ["The change that spin–orbit coupling makes to the gap is from HSE06 made self-consistent with it.", "In our tests on five halides of Tl or Pb, HSE06's gap with the coupling was 0.4 to 1.0 eV narrower than the measured one.", "Coordinates of k are in the reciprocal axes of the conventional cell."], "caution": "The crystal's structure or ground state is in some doubt; see the notes after the results.", "structure": {"cell": {"a": 8.461, "b": 4.592, "c": 8.618, "beta": 100.97}, "sites": [["Tl", "2e", 0.2286, 0.25, 0.329], ["Hg", "2e", 0.346, 0.25, 0.8083], ["Br", "2e", 0.0496, 0.25, 0.8077], ["Br", "2e", 0.6486, 0.25, 0.908], ["Br", "2e", 0.6435, 0.25, 0.4002]], "relaxed_in": "r²SCAN+rVV10", "starting_structure": "a calculated one from the Alexandria database"}, "values": {"band_gap_eV": 2.87, "gap_type": "indirect", "valence_top_at": "zone-boundary point k = (0.5, 0.5, 0)", "conduction_bottom_at": "zone-boundary point k = (0, 0, 0.5)", "least_direct_gap_eV": 3.08, "least_direct_gap_at": "zone-boundary point k = (0, 0, 0.5)", "band_gap_with_spin_orbit_eV": 2.81, "least_direct_gap_with_spin_orbit_eV": 3.0}, "ground_state": {"method": "r²SCAN+rVV10", "program": "dft", "energy_above_hull_meV_per_atom": 24, "band_gap_eV": 2.28, "band_gap_with_spin_orbit_eV": 2.23, "magnetic_order": "none"}, "notes_on_the_results": {"notes": ["The remaining notes are on the crystal's structure and ground state.", "The crystal lies 24 meV per atom above another structure of this formula, one built by analogy with a form of TlCdBr₃, in space group Pnma."]}, "run_times": {"this_property": ["HSE06 single point with band energies, 2 runs (10 atoms): 6 s (12 k-points, bands at 2 k-points) and 18 s (45 k-points, bands at 11 k-points) on 16 vCPUs (AMD EPYC).", "HSE06+SOC single point with band energies (10 atoms, 12 k-points, bands at 2 k-points): 82 s on 16 vCPUs (Intel Xeon).", "Together these used 28 vCPU-minutes."]}}